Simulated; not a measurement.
{"film": "amorphous Ga–Zn oxide (Ga:Zn = 1:5)", "defect": "a proton", "series": "Protons in whole cells of amorphous In–Ga–Zn oxides, from film to film", "method": "Plane-wave PAW DFT in our DFT code, at the one k-point (¼, ¼, ¼) and at the film's own fixed lattice. r²SCAN found the structures, with the middle of a smooth cutoff at 330 eV in the searches and then at 540 eV. HSE06, DD-PBE0 and HISS are single points at those structures, at 510 eV. DD-PBE0 has 1/ε∞ = 0.288 of exact exchange, by the film's calculated ε∞, and HISS is a double range-separated hybrid. An even number of electrons was relaxed without spin, and then tested for a lower magnetic state in r²SCAN, but not in the hybrids. \"HSE06, relaxed\" has each structure converged again in HSE06. The search alone was at the k-point (½, ½, ½). A site is named by the metals about its O in the perfect film. The proton was relaxed from three starts on every O, and from more on the lower ones, with no anneal of the film. The hydride was relaxed in holes throughout the cell, and again about the lowest. A minimum or a hop wasn't kept if its atoms that move over 0.5 Å are 20 or more, and form a chain across the cell, and so join their own images. A glass can relax for good when it's disturbed. So at low or limiting minima the defect was undone and the film relaxed, and any gain of over 0.05 eV was added back there, and at each minimum that is nearer to that film than to the first. That test can miss a gain, so a low site may still owe some of its depth to one. It can also find a gain that a form hadn't taken, which puts that form too high. At −1, H was also searched throughout the cell as a hydroxyl beside two electrons that metals trap, mostly by drawing two metals together as the O between them made way. That search was at (¼, ¼, ¼), and passed over any form whose undoing left the glass itself lower. Each such form has its own correction for images. It had no hops, so how fast it arises is unknown. Hops between those minima were then tried in rounds, the likeliest to carry the flow first, by nudged elastic bands or from guessed saddles, and each saddle was converged and relaxed down both sides. It gets the lesser of their gains, and lies no lower than either. A converged elastic band also joins its own ends, at its top, and a low one that failed to was run longer, with twice the images. A band can step over a narrow saddle or a gain, or pass through a minimum or a hop that spans the cell, and so may join its ends too low. The search paired only minima whose O lie within 3.5 Å in the perfect film, and tried at most two hops between two O. But the film can shift two O together, so a last stage also allowed pairs whose O lie further apart, and any hop that was guessed to be low. It tried those that were likely to lower the way across, in up to six rounds. The long-range barrier is the top of the lowest way that was found from a site to its own periodic image, over the cell's lowest site, without the zero-point energy. The diffusivity D is that of one defect in equilibrium on the whole periodic network, as the mean of three axes. The search aims at the lowest way in any direction, so D is often that of one channel, which repeats from cell to cell. Rates are from harmonic transition-state theory with quantum modes and no thermal expansion, times Skodje and Truhlar's tunnelling factor for a parabolic barrier. A prefactor is one saddle's rate divided by exp(−barrier/kT), so it includes the zero-point energy, which the barrier leaves out. Every method's rate has r²SCAN's prefactor, in which any other mode within 15 cm⁻¹ of zero counts as 15. The modes are the whole cell's, at the search's settings. A site's share of the time includes its vibrations' free energy, and a rate from the lowest site counts only for that site's share. Only the sites and saddles that matter most were converged at 540 eV, and have their own hybrids and modes. The rest keep the search's energies, moved as those moved on average, though a hybrid can reorder them by a few tenths of an eV. A linear fit of ours, of the hybrids' energies to interatomic distances, then picked any further minima of charge +1 that a hybrid might put under the lowest, and up to three of those were converged too. One was passed over if it lay in another relaxed film, or if its own or a neighbour's undoing showed a gain in r²SCAN, or by that fit one of over half its depth in a hybrid. No value is the fit's. It also picked saddles to converge, where their assumed heights made a hybrid's way across seem too low or too high. A step's free energy is never taken as lower than that of either end. Where unconverged minima more than halved D in that way, the weightiest were converged too. A missed hop would make D too low, and a missed deeper site too high. A real film also has rarer and deeper sites than one cell, and other defects that trap, so fewer defects should move more slowly there. A formation energy has the Fermi level at the same method's conduction edge, with the atoms at rest, counts O from ½O₂ and H from ½H₂, and has Kumagai and Oba's correction for a charge's images, as the mean over the cell's converged structures at that charge. The level is the Fermi level at which the lowest forms that were found at the two charges tie, wherever they lie in the cell. It's counted from that edge, so one in the gap is negative. D at the edge is for the Fermi level at the conduction edge, if the proton freely becomes the cell's lowest hydride or, where that was searched, its lowest hydroxyl beside two trapped electrons, which are assumed not to move. It counts H's own three modes in each. A hydride can in fact hop, which may raise it by several decades where the (+1/−1) level is in the gap, while a lower form at −1 would lower it. In, Ga and Zn count as bonded to O within 2.65, 2.35 and 2.5 Å, and to H within 2.45, 2.2 and 2.25. A bond to O is broken or made if it passes that by 0.15 Å on both sides.", "film's_making": "The film is modelled by 7 cubic, periodic and stoichiometric cells of 150 atoms, with no surface and no hydrogen of their own. A learned potential cooled each from a melt, at 30 K/ps from 1,900 to 700 K, at no pressure. Most compositions were cooled more slowly, but those like this one then tend to crystallise. 1 more of this film's cells was dropped for beginning to crystallise. r²SCAN relaxed the cells to zero pressure, though a cube keeps a shear stress of about 1 GPa, and aged them: it put a vacancy (neutral, and +2) or a proton at each O, or a hydride beside each metal atom, relaxed, undid that and relaxed again, and kept any form that was over 0.04 eV lower with no O–O or metal–metal bond. A wider search can still find lower ones. A sputtered or ALD film isn't made so, and its structure may differ.", "known_errors": "In six cells of different compositions, r²SCAN's search went on with more starts at every O and about 70% more hops, but within its limits on which minima it pairs. That moved the barrier by at most 0.04 eV (3%), and D at 300 °C by at most 0.4 of a decade. An anneal by a learned potential, of 32 ps at up to 900 K, then led to a deeper site in two, by 0.12 and 0.18 eV (9 and 15% of the barrier, and about a decade in D), or in all six, by up to 0.5, if changes that span the cell count. In 14 cells the lowest site and the two weightiest saddles were converged again in a cell eight times as large, in r²SCAN at the lower cutoff and with no new search. The heights of 27 saddles moved by 0.12 eV (root mean square; 9% of the mean barrier), and by up to 0.3, while 1 didn't converge. None of those cells was of lowered density. Some of a site's depth in a hybrid may be a gain of the film's that r²SCAN lacks. The remaining tests were of single hops in such films. At the full cutoff and with opposite finite differences, 12 hops' r²SCAN prefactors moved by 0.08 of a decade (root mean square; 20%), but the harmonic approximation itself wasn't tested. At the same structures, 31 r²SCAN barriers differed in VASP by 0.05 eV (root mean square; 6%). Against the RPA at the same structures, 36 barriers of defects with H were on average 12% lower in r²SCAN, and 7 to 8% in HSE06 and DD-PBE0, while HISS's scattered by 12%. For 24 of bare vacancies, the root mean square difference was 5% in HSE06 and DD-PBE0, 10% in r²SCAN and 14% in HISS.", "lab_check": "For H⁺ in crystalline In₂O₃, HSE06's diffusivity at 450 °C was 6 times the measured one, within our bar of 30 times, but its activation energy was 44% (0.21 eV) too high, which misses our bar of 25%. In amorphous InGaZnO₄, HSE06's diffusivity (a geometric mean of eight cells) was off from four measured ones by a factor of 12 (from the logarithms' root mean square), within the bar of 30, being about 12 times too low at 100 °C and 19 times too high at 400. Its activation energy was 54% (0.44 eV) over the slope through those four, which misses the bar of 25%, and the other methods' were 46 to 68% over. The search was widened after the first comparison, in which HSE06 had a factor of 14 and 61%. The four are from one study, by way of a later paper's figure, of films rich in H whose ratio we took to be 1:1:1, and don't lie on one line: deuterium's slope up to 200 °C is 0.89 eV, and H's from 300 °C is 1.29. In crystalline ZnO, where we set no bar as measured slopes disagree, HSE06's diffusivity at 300 °C was about 85 times two measured ones, which traps may lower. Models of films' anneals and transistors' drift that were built on like calculations have missed their tests against measurements.", "cell": {"name": "cell 5", "atoms": "Ga12 Zn60 O78", "side_Å": 12.34, "film's_density_g/cm³": 5.27, "defects_per_cm³": "5e+20"}, "search": "360 relaxations and 370 tried hops (10 of them in the last stage) gave 339 minima and 272 saddles that were kept. Of those, 7 sites and 17 tops were converged at 540 eV and kept, which in r²SCAN at 300 °C have 96% of the defect's time and 81% of the resistance. The main ones are given.", "lowest_sites": [{"site": "O 124 (Zn3)", "hydrogen": [{"nearest_O_Å": 1.008, "next_O_Å": 1.66, "between_those_O_Å": 2.64, "nearest_O's_metals": "Zn at 1.98 Å (4 O), Zn at 2.02 Å (4 O), Zn at 2.03 Å (4 O)", "Bader_charge_e": 0.62}], "film's_change": {"furthest_move": "Zn by 1.10 Å", "move_over_0.5_Å": "1 Zn and 2 O", "bonds_broken": "2 Zn–O", "bonds_made": "1 Zn–O"}, "over_the_lowest_eV": {"r²SCAN": 0.0, "HSE06": 0.0, "DD-PBE0": 0.0, "HISS": 0.0, "HSE06, relaxed": 0.0}, "share_of_the_defect's_time_in_r²SCAN": {"100 °C": "91%", "400 °C": "49%"}}, {"site": "O 100 (Zn4)", "hydrogen": [{"nearest_O_Å": 1.019, "next_O_Å": 1.63, "between_those_O_Å": 2.62, "nearest_O's_metals": "Zn at 2.05 Å (4 O), Zn at 2.10 Å (4 O), Zn at 2.11 Å (4 O)", "Bader_charge_e": 0.62}], "film's_change": {"furthest_move": "Zn by 1.01 Å", "move_over_0.5_Å": "1 Zn and 1 O", "bonds_broken": "1 Zn–O", "bonds_made": "1 Zn–O"}, "over_the_lowest_eV": {"r²SCAN": 0.1, "HSE06": 0.09, "DD-PBE0": 0.09, "HISS": 0.08, "HSE06, relaxed": 0.09}, "share_of_the_defect's_time_in_r²SCAN": {"100 °C": "5%", "400 °C": "10%"}}], "lowest_way_across_in_r²SCAN": {"steps": 15, "sites": "O 78 (GaZn3), O 84 (GaZn2), O 91 (Zn3), O 100 (Zn4), O 124 (Zn3), O 89 (Zn4), O 106 (Ga2Zn), O 78 (GaZn3)"}, "limiting_steps": [{"step": "the proton turns on its O", "top": "a saddle", "sites": ["GaZn3"], "H_moves_Å": 2.53, "film's_change": {"furthest_move": "O by 0.60 Å", "move_over_0.5_Å": "1 O"}, "hydrogen": [{"nearest_O_Å": 0.963, "next_O_Å": 2.46, "between_those_O_Å": 3.33, "nearest_O's_metals": "Ga at 1.84 Å (4 O), Zn at 1.95 Å (4 O)", "Bader_charge_e": 0.59}], "atoms_within_3.5_Å_of_the_moving_H_xyz": "H 0.00 0.00 0.00; O -0.10 0.71 -0.64; Zn 0.21 -1.03 2.02; Ga 1.22 0.85 -1.92; O -0.09 -2.38 0.60; O 1.92 -0.28 1.54; O -1.58 -0.30 1.98; Zn -1.19 2.25 -0.14; Zn -0.88 -2.37 -1.22; O -2.41 -1.18 -0.85; Zn 3.06 -0.64 0.09; Ga -2.79 -1.23 0.97; O 2.84 0.03 -1.71", "imaginary_wavenumber_cm⁻¹": 306, "over_the_lowest_site_eV": {"r²SCAN": 1.25, "HSE06": 1.35, "DD-PBE0": 1.37, "HISS": 1.4, "HSE06, relaxed": 1.35}, "prefactor_from_r²SCAN's_lowest_site_THz": {"100 °C": 770.0, "200 °C": 810.0, "300 °C": 850.0, "400 °C": 900.0}, "share_of_the_network's_resistance_in_r²SCAN": {"100 °C": "44%", "400 °C": "10%"}, "sets_the_barrier_in": ["r²SCAN", "HSE06", "DD-PBE0", "HSE06, relaxed"]}, {"step": "the film rearranges about the defect", "top": "a saddle", "sites": ["Ga2Zn"], "H_moves_Å": 0.1, "film's_change": {"furthest_move": "Zn by 2.38 Å", "move_over_0.5_Å": "5 Zn", "bonds_broken": "4 Zn–O", "bonds_made": "5 Zn–O"}, "hydrogen": [{"nearest_O_Å": 1.002, "next_O_Å": 1.69, "between_those_O_Å": 2.68, "nearest_O's_metals": "Ga at 1.91 Å (4 O), Ga at 1.94 Å (4 O)", "Bader_charge_e": 0.63}], "atoms_within_3.5_Å_of_the_moving_H_xyz": "H 0.00 0.00 0.00; O -0.79 -0.61 0.02; O 1.38 0.92 0.32; Ga -1.25 -0.86 1.88; Ga -1.91 -0.57 -1.53; Zn 1.70 0.04 2.07; Zn 0.39 2.58 0.68; O -0.05 0.14 2.81; Zn 1.82 -2.14 -0.32; O 1.53 -1.95 1.42; Zn 0.02 1.51 -2.51; O -0.66 2.68 -1.06; O -0.72 -0.32 -2.95; Ga 2.66 1.25 -0.95; O 1.86 0.77 -2.57; O -3.27 0.58 -1.09", "imaginary_wavenumber_cm⁻¹": 47, "over_the_lowest_site_eV": {"r²SCAN": 1.12, "HSE06": 1.23, "DD-PBE0": 1.25, "HISS": 1.25, "HSE06, relaxed": 1.23}, "prefactor_from_r²SCAN's_lowest_site_THz": {"100 °C": 19.0, "200 °C": 22.0, "300 °C": 25.0, "400 °C": 26.0}, "share_of_the_network's_resistance_in_r²SCAN": {"100 °C": "30%", "400 °C": "15%"}}, {"step": "the proton moves to another O", "top": "a saddle", "sites": ["Zn4", "Zn4"], "H_moves_Å": 1.43, "film's_change": {"furthest_move": "Zn by 1.33 Å", "move_over_0.5_Å": "1 Zn", "bonds_broken": "1 Zn–O", "bonds_made": "2 Zn–O"}, "hydrogen": [{"nearest_O_Å": 1.201, "next_O_Å": 1.3, "between_those_O_Å": 2.48, "nearest_O's_metals": "Zn at 1.97 Å (4 O), Zn at 2.06 Å (4 O), Zn at 2.13 Å (4 O), Zn at 2.29 Å (5 O)", "Bader_charge_e": 0.59}], "atoms_within_3.5_Å_of_the_moving_H_xyz": "H 0.00 0.00 0.00; O -0.85 -0.50 -0.69; O 0.74 0.46 0.97; Zn -0.42 -1.44 1.36; Zn 0.29 2.41 0.31; Zn -0.99 0.88 -2.09; Zn -2.53 0.38 0.27; O 0.37 2.18 -1.66; O -1.69 2.03 0.95; O 0.88 -2.65 0.48; O -2.04 -0.49 1.93; Zn -0.53 -1.83 -2.22; O 2.73 -0.37 -1.02; Zn 2.82 0.62 0.81; Ga 2.10 -2.11 -0.76; Zn 2.25 1.45 -1.76; Zn 0.97 0.77 3.00", "imaginary_wavenumber_cm⁻¹": 1064, "over_the_lowest_site_eV": {"r²SCAN": 1.46, "HSE06": 1.53, "DD-PBE0": 1.56, "HISS": 1.65, "HSE06, relaxed": 1.53}, "prefactor_from_r²SCAN's_lowest_site_THz": {"100 °C": 10000.0, "200 °C": 4200.0, "300 °C": 2400.0, "400 °C": 1700.0}, "share_of_the_network's_resistance_in_r²SCAN": {"100 °C": "4%", "400 °C": "13%"}}, {"step": "the proton moves to another O", "top": "a saddle", "sites": ["Zn4", "Zn4"], "H_moves_Å": 1.23, "film's_change": {"furthest_move": "O by 0.95 Å", "move_over_0.5_Å": "1 O and 1 Zn", "bonds_made": "2 Zn–O"}, "hydrogen": [{"nearest_O_Å": 1.149, "next_O_Å": 1.29, "between_those_O_Å": 2.38, "nearest_O's_metals": "Zn at 1.87 Å (4 O), Zn at 1.98 Å (4 O), Zn at 1.99 Å (4 O)", "Bader_charge_e": 0.61}], "atoms_within_3.5_Å_of_the_moving_H_xyz": "H 0.00 0.00 0.00; O 0.75 -0.75 -0.44; O -0.54 1.17 0.15; Zn 1.23 0.88 -1.24; Zn -2.05 0.71 -0.94; Zn 1.53 -1.46 1.24; O -0.18 -1.25 2.28; Zn -1.90 -1.69 1.32; Zn 0.49 -2.49 -1.38; O -0.91 0.90 -2.60; O -2.85 -0.93 -0.22; Zn -0.36 2.79 1.11; Zn -0.30 0.45 3.21; O 3.21 1.10 -0.48; O -0.87 -2.00 -2.71", "imaginary_wavenumber_cm⁻¹": 737, "over_the_lowest_site_eV": {"r²SCAN": 1.18, "HSE06": 1.26, "DD-PBE0": 1.29, "HISS": 1.38, "HSE06, relaxed": 1.25}, "prefactor_from_r²SCAN's_lowest_site_THz": {"100 °C": 1500.0, "200 °C": 690.0, "300 °C": 440.0, "400 °C": 330.0}, "share_of_the_network's_resistance_in_r²SCAN": {"100 °C": "0%", "400 °C": "0%"}, "sets_the_barrier_in": ["HISS"]}], "long-range_barrier_eV": {"r²SCAN": 1.25, "HSE06": 1.35, "DD-PBE0": 1.38, "HISS": 1.38, "HSE06, relaxed": 1.35}, "its_range_across_methods": {"eV": 0.13, "percent_of_their_mean": 10}, "that_barrier_plus_the_lowest_site's_formation_energy_eV": {"r²SCAN": 0.21, "HSE06": 0.53, "DD-PBE0": 0.99, "HISS": 0.89, "HSE06, relaxed": 0.54}, "level_(+1/−1)_between_the_lowest_forms,_with_H⁻_alone_at_−1,_from_the_conduction_edge_eV": {"r²SCAN": 0.87, "HSE06": 0.67, "DD-PBE0": 0.21, "HISS": 0.32, "HSE06, relaxed": 0.65}, "that_level_with_the_lower_of_H⁻_and_a_hydroxyl_beside_two_trapped_electrons_eV": {"r²SCAN": 0.58, "HSE06": 0.41, "DD-PBE0": 0.0, "HISS": 0.21, "HSE06, relaxed": 0.39}, "methods_agree_on_that_one's_sign": false, "note_on_it": "In r²SCAN it rests on a shallow trap, whose electrons the band may take in a larger cell.", "diffusivity": {"100 °C": {"log10_of_D_in_cm²/s": {"r²SCAN": -16.6, "HSE06": -17.9, "DD-PBE0": -18.2, "HISS": -18.5, "HSE06, relaxed": -17.8}, "range_in_decades": 2.0, "log10_of_D_at_the_edge": {"r²SCAN": -16.6, "HSE06": -17.9, "DD-PBE0": -18.5, "HISS": -18.5, "HSE06, relaxed": -17.8}, "proton's_over_deuteron's_in_r²SCAN": 1.2}, "200 °C": {"log10_of_D_in_cm²/s": {"r²SCAN": -13.2, "HSE06": -14.1, "DD-PBE0": -14.4, "HISS": -14.6, "HSE06, relaxed": -14.1}, "range_in_decades": 1.5, "log10_of_D_at_the_edge": {"r²SCAN": -13.2, "HSE06": -14.1, "DD-PBE0": -14.6, "HISS": -14.6, "HSE06, relaxed": -14.1}, "proton's_over_deuteron's_in_r²SCAN": 1.2}, "300 °C": {"log10_of_D_in_cm²/s": {"r²SCAN": -11.0, "HSE06": -11.7, "DD-PBE0": -11.9, "HSE06, relaxed": -11.7}, "range_in_decades": 1.2, "log10_of_D_at_the_edge": {"r²SCAN": -11.0, "HSE06": -11.7, "HSE06, relaxed": -11.7}, "proton's_over_deuteron's_in_r²SCAN": 1.2}, "400 °C": {"log10_of_D_in_cm²/s": {"r²SCAN": -9.5, "HSE06": -10.0, "DD-PBE0": -10.2, "HISS": -10.4, "HSE06, relaxed": -10.0}, "range_in_decades": 1.0, "log10_of_D_at_the_edge": {"r²SCAN": -9.5, "HSE06": -10.0, "DD-PBE0": -10.4, "HISS": -10.4, "HSE06, relaxed": -10.0}, "proton's_over_deuteron's_in_r²SCAN": 1.3}}, "Arrhenius_fit_of_D": {"activation_energy_eV": {"r²SCAN": 1.18, "HSE06": 1.31, "DD-PBE0": 1.33, "HISS": 1.35, "HSE06, relaxed": 1.3}, "log10_of_D0_in_cm²/s": {"r²SCAN": -0.6, "HSE06": -0.2, "DD-PBE0": -0.2, "HISS": -0.3, "HSE06, relaxed": -0.2}}, "notes": ["The defect was undone at 61 minima of charge +1, and the film gained under 0.05 eV at each."], "run_times": ["rough r²SCAN relaxations of a search, in our DFT code, 65 runs (150 atoms): 28 to 331 s each on 4 vCPUs (AMD EPYC, Intel Xeon).", "rough r²SCAN searches for saddles, from guesses or nudged elastic bands, with their descents, in our DFT code, 268 runs (151 atoms): 82 to 4,173 s each on 4 vCPUs (AMD EPYC, Intel Xeon).", "rough r²SCAN nudged elastic bands with twice the images, and their saddles and descents, in our DFT code, 3 runs (151 atoms): 354 to 1,097 s each on 8 vCPUs (AMD EPYC).", "rough r²SCAN searches for saddles, from guesses or nudged elastic bands, with their descents, in our DFT code, 10 runs (151 atoms): 188 to 1,081 s each on 8 vCPUs (AMD EPYC, Intel Xeon).", "rough r²SCAN relaxations of a search, in our DFT code, 2 runs (150 atoms): 106 to 275 s each on 8 vCPUs (Intel Xeon).", "r²SCAN relaxation and single point, in our DFT code, 7 runs (151 atoms): 173 to 226 s each on 8 vCPUs (AMD EPYC, Intel Xeon).", "single points in HSE06, DD-PBE0, HISS, with the search for lower states, in our DFT code, 11 runs (151 atoms): 519 to 1,341 s each on 16 vCPUs (AMD EPYC, Intel Xeon).", "HSE06 relaxation and single point, in our DFT code, 5 runs (151 atoms): 20 to 22 s each on one H100.", "the whole cell's rough r²SCAN force constants, by finite differences, in our DFT code, 4 runs (151 atoms): 4,781 to 6,992 s each on 4 vCPUs (AMD EPYC).", "HSE06 relaxation and single point, in our DFT code, 2 runs (151 atoms): 303 to 440 s each on 16 vCPUs (AMD EPYC).", "the whole cell's rough r²SCAN force constants, by finite differences, in our DFT code, 20 runs (151 atoms): 102 to 140 s each on one H100.", "single points in HSE06, DD-PBE0, HISS, with the search for lower states, in our DFT code, 13 runs (151 atoms): 34 to 79 s each on one H100.", "r²SCAN saddle search and single point, in our DFT code, 17 runs (151 atoms): 136 to 360 s each on 8 vCPUs (AMD EPYC, Intel Xeon).", "HSE06 saddle search and single point, in our DFT code, 8 runs (151 atoms): 435 to 1,639 s each on 16 vCPUs (AMD EPYC, Intel Xeon).", "HSE06 saddle search and single point, in our DFT code, 9 runs (151 atoms): 21 to 37 s each on one H100.", "the molecule H₂ in each method, in our DFT code (2 atoms): 46 s on one H200."]}